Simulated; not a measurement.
{"material": "amorphous Y₀.₆Ga₀.₄O₁.₅ on Si", "family": "amorphous insulators on silicon, germanium and other cubic channels", "design": {"channel": "Si", "host": "Y", "guest": "Ga", "share": 0.4, "nitrogen": 0}, "what": "one periodic stack of amorphous Y₀.₆Ga₀.₄O₁.₅ and Si(001), with two interfaces", "formula": "Ga19Y29O88Si88", "method": "A stack is periodic, with two abrupt interfaces on Si(001), and has no native oxide, interlayer, hydrogen or fixed charge. The insulator has just enough extra anions to take the electrons of the faces' cut bonds. The insulator was melted and quenched between the faces by the learned potential PET-MAD, with every mass set to 25 u, under restraints that keep the channel whole, its back bonds free of anions, the anions apart and the film unpolarised. Then r²SCAN relaxed it for up to about eight steps at one k-point, with the channel's inner planes held, and lined up the two sides by the potentials at their atoms. The insulator's edges are medians over 6 cells of the glass alone, which PET-MAD quenched and r²SCAN relaxed. They are from PBE0 with 1/ε∞ of exact exchange, in one snapshot of PET-MAD's zero-point and 300 K vibrations. The channel's edges are HSE06's at r²SCAN's lattice, with the valence edge raised as spin–orbit coupling raises r²SCAN's. The code is our DFT code, but for the channel's lattice and spin–orbit shift and the glass's ε∞, which are VASP's.", "check_against_measurements": {"summary": "This method failed its check, against internal photoemission from one group on 12 channels and photoemission from seven groups on silicon. Between channels, a change in the insulator's conduction edge over the channel's valence edge was 0.68 eV off (root mean square), where 0.5 was allowed and predicting no change gives 0.70. A change of insulator was 0.69 eV off for electrons, against 0.64, and 0.87 for holes, against 0.92. Without silica, both were about twice as far off as predicting no change. Against internal photoemission, the conduction edges of insulators other than silica lay 0.5 eV too low on silicon, on average, and 0.5 eV too high on germanium. Barriers for holes were 0.7 eV too high on average, and Al₂O₃'s and HfO₂'s on silicon 0.9 to 2.3 eV too high. Nine of the alloy channels weren't compared, SiGe among them. The channel's gap, which the barrier for electrons subtracts, is unchecked, as are the density, the permittivity and the bonds.", "properties": {}}, "caveats": ["The potential feels no long-range field, and it sets where the ions near the interface end up, and so the interface's dipole. Melting eight pairs again in r²SCAN moved their mean barriers by up to 0.7 eV, and the standard errors leave that out.", "A stack has a gap if r²SCAN gives it over 0.3 eV at its one k-point. The others are averaged in, and the mean is unsound if they are the majority.", "By our own rule, a cell is partly crystallised if its cations' strongest Bragg peak is over half a perfect crystal's. Glassy ones have 0.15 to 0.4 of it, and some lie between.", "The hybrid's gaps of these glasses can miss those of real films by about 2 eV either way. Silica's is 9.9 eV against a measured 8.9 (Afanas'ev and Stesmans, 2000)."], "against_photoemission": "This very pair wasn't compared. In the check's Y₂O₃ on Si, the insulator's conduction edge over the channel's valence edge is 0.13 eV below the median of 2 series of measurements (whose values span 0.4 eV), and the barrier for holes is 0.14 eV below the median of 2 series of measurements (whose values span 0.8 eV). This design may miss by another amount.", "this_stack": {"electron_barrier_ev": 0.934, "hole_barrier_ev": 3.43, "r2scan_gap_at_one_k_point_ev": 1.276}, "mean_of_all_stacks": {"electron_barrier_ev": 1.019, "hole_barrier_ev": 3.346, "percent_with_a_gap": 100.0}, "partly_crystallised": false, "strongest_bragg_peak_of_the_cations": 0.224, "mean_atom_of_the_channel_faces": {"bonds_to_insulator_anions": 2.0, "bonds_to_insulator_cations": 0.0, "bonds_along_the_face": 0.0, "share_with_under_four_bonds": 0.0}, "largest_force_left_ev_angstrom": 0.074, "quench_ps": 13.8, "structure_from_learned_potential": {"lattice_angstrom": [[10.88, 0.0, 0.0], [0.0, 10.88, 0.0], [0.0, 0.0, 31.747]], "sites_fractional": [["Si", 0.0175, 0.0201, 0.427], ["Si", 0.212, 0.2423, 0.4275], ["Si", 0.9675, 0.4669, 0.4309], ["Si", 0.2525, 0.7627, 0.4258], ["Si", 0.4624, 0.9682, 0.4294], ["Si", 0.7601, 0.2555, 0.4285], ["Si", 0.5107, 0.5213, 0.4299], ["Si", 0.7218, 0.7288, 0.4315], ["Si", 0.111, 0.3761, 0.3828], ["Si", 0.3635, 0.1247, 0.3894], ["Si", 0.1216, 0.878, 0.3839], ["Si", 0.369, 0.6228, 0.3855], ["Si", 0.6193, 0.3742, 0.3884], ["Si", 0.8686, 0.1193, 0.3844], ["Si", 0.6157, 0.8702, 0.3875], ["Si", 0.8657, 0.6193, 0.3894], ["Si", 0.9931, 0.2452, 0.3412], ["Si", 0.2493, 0.0014, 0.3422], ["Si", 0.9937, 0.7452, 0.3447], ["Si", 0.246, 0.4975, 0.3427], ["Si", 0.4952, 0.2468, 0.3454], ["Si", 0.7431, 0.9935, 0.3435], ["Si", 0.4961, 0.747, 0.3426], ["Si", 0.746, 0.4967, 0.3437], ["Si", 0.125, 0.125, 0.2999], ["Si", 0.375, 0.375, 0.2999], ["Si", 0.125, 0.625, 0.2999], ["Si", 0.375, 0.875, 0.2999], ["Si", 0.625, 0.125, 0.2999], ["Si", 0.875, 0.375, 0.2999], ["Si", 0.625, 0.625, 0.2999], ["Si", 0.875, 0.875, 0.2999], ["Si", 0.0, 0.0, 0.257], ["Si", 0.25, 0.25, 0.257], ["Si", 0.0, 0.5, 0.257], ["Si", 0.25, 0.75, 0.257], ["Si", 0.5, 0.0, 0.257], ["Si", 0.75, 0.25, 0.257], ["Si", 0.5, 0.5, 0.257], ["Si", 0.75, 0.75, 0.257], ["Si", 0.125, 0.375, 0.2142], ["Si", 0.375, 0.125, 0.2142], ["Si", 0.125, 0.875, 0.2142], ["Si", 0.375, 0.625, 0.2142], ["Si", 0.625, 0.375, 0.2142], ["Si", 0.875, 0.125, 0.2142], ["Si", 0.625, 0.875, 0.2142], ["Si", 0.875, 0.625, 0.2142], ["Si", 0.0, 0.25, 0.1713], ["Si", 0.25, 0.0, 0.1713], ["Si", 0.0, 0.75, 0.1713], ["Si", 0.25, 0.5, 0.1713], ["Si", 0.5, 0.25, 0.1713], ["Si", 0.75, 0.0, 0.1713], ["Si", 0.5, 0.75, 0.1713], ["Si", 0.75, 0.5, 0.1713], ["Si", 0.125, 0.125, 0.1285], ["Si", 0.375, 0.375, 0.1285], ["Si", 0.125, 0.625, 0.1285], ["Si", 0.375, 0.875, 0.1285], ["Si", 0.625, 0.125, 0.1285], ["Si", 0.875, 0.375, 0.1285], ["Si", 0.625, 0.625, 0.1285], ["Si", 0.875, 0.875, 0.1285], ["Si", 0.0046, 0.9972, 0.0837], ["Si", 0.253, 0.2495, 0.0847], ["Si", 0.9965, 0.5036, 0.0843], ["Si", 0.2496, 0.752, 0.0859], ["Si", 0.5035, 0.9999, 0.0873], ["Si", 0.7542, 0.2459, 0.0844], ["Si", 0.503, 0.4985, 0.0829], ["Si", 0.7551, 0.7442, 0.0836], ["Si", 0.1258, 0.3775, 0.0437], ["Si", 0.3888, 0.1282, 0.0432], ["Si", 0.1302, 0.873, 0.0391], ["Si", 0.3777, 0.635, 0.0426], ["Si", 0.6314, 0.3684, 0.0394], ["Si", 0.8845, 0.1221, 0.04], ["Si", 0.6302, 0.8774, 0.0451], ["Si", 0.8794, 0.6269, 0.035], ["Si", 0.9912, 0.2704, 0.9981], ["Si", 0.2785, 0.9908, 0.0022], ["Si", 0.0357, 0.7313, 0.99], ["Si", 0.2344, 0.5222, 0.0038], ["Si", 0.5405, 0.2116, 0.9952], ["Si", 0.7472, 0.0017, 0.9994], ["Si", 0.4838, 0.786, 0.0009], ["Si", 0.7733, 0.4707, 0.9954], ["Y", 0.7183, 0.4729, 0.8867], ["Ga", 0.1989, 0.2463, 0.6827], ["O", 0.8387, 0.2216, 0.6227], ["O", 0.5185, 0.3374, 0.653], ["O", 0.3101, 0.3474, 0.7106], ["O", 0.9585, 0.4915, 0.7101], ["Ga", 0.5821, 0.8624, 0.6057], ["Y", 0.0639, 0.3204, 0.6015], ["O", 0.0522, 0.1309, 0.5651], ["O", 0.7068, 0.5044, 0.9519], ["O", 0.6982, 0.511, 0.682], ["O", 0.4064, 0.8893, 0.6], ["O", 0.6038, 0.8749, 0.5454], ["O", 0.6139, 0.6267, 0.4457], ["Y", 0.5596, 0.9005, 0.8181], ["O", 0.0122, 0.7843, 0.9414], ["Ga", 0.7686, 0.2706, 0.5733], ["Y", 0.8366, 0.8424, 0.8997], ["O", 0.6425, 0.1038, 0.9875], ["O", 0.2519, 0.1613, 0.7956], ["O", 0.0403, 0.2294, 0.9492], ["Ga", 0.0939, 0.566, 0.6835], ["Y", 0.3955, 0.8589, 0.5243], ["O", 0.3517, 0.4748, 0.7932], ["O", 0.384, 0.8921, 0.9805], ["O", 0.0586, 0.9756, 0.6391], ["O", 0.053, 0.2037, 0.8694], ["O", 0.4657, 0.8143, 0.8754], ["O", 0.1521, 0.4748, 0.6398], ["O", 0.6593, 0.9964, 0.6273], ["O", 0.5654, 0.3542, 0.7527], ["O", 0.9387, 0.4592, 0.8878], ["O", 0.6124, 0.3095, 0.5557], ["O", 0.9872, 0.8431, 0.8538], ["Ga", 0.9454, 0.2986, 0.9053], ["O", 0.1867, 0.1054, 0.7158], ["Ga", 0.3259, 0.0767, 0.749], ["O", 0.412, 0.1158, 0.5582], ["O", 0.0858, 0.6418, 0.5475], ["O", 0.5081, 0.2301, 0.9456], ["Y", 0.5422, 0.5354, 0.5321], ["O", 0.8823, 0.8437, 0.5594], ["Y", 0.4202, 0.2867, 0.5948], ["O", 0.0162, 0.5073, 0.4771], ["Y", 0.6392, 0.5728, 0.7501], ["O", 0.431, 0.9532, 0.7657], ["O", 0.9042, 0.3373, 0.5443], ["Y", 0.518, 0.5518, 0.649], ["Ga", 0.4787, 0.2977, 0.7067], ["O", 0.9759, 0.9756, 0.474], ["O", 0.7725, 0.7118, 0.7215], ["O", 0.4588, 0.575, 0.7162], ["O", 0.2003, 0.612, 0.7255], ["O", 0.735, 0.9498, 0.7663], ["Y", 0.8354, 0.3601, 0.6735], ["O", 0.2729, 0.761, 0.7962], ["O", 0.8731, 0.3513, 0.442], ["Ga", 0.3695, 0.8236, 0.6518], ["Ga", 0.1135, 0.8148, 0.893], ["Ga", 0.7172, 0.2902, 0.7685], ["O", 0.5034, 0.0028, 0.4767], ["O", 0.5603, 0.7399, 0.9611], ["Ga", 0.8394, 0.858, 0.7312], ["O", 0.1046, 0.14, 0.4422], ["O", 0.3492, 0.663, 0.6412], ["Y", 0.9735, 0.0993, 0.7152], ["Y", 0.3705, 0.6313, 0.8404], ["O", 0.2423, 0.3247, 0.4674], ["Y", 0.8153, 0.6524, 0.6545], ["Ga", 0.7457, 0.7881, 0.5304], ["Y", 0.5949, 0.1111, 0.5243], ["O", 0.2083, 0.9088, 0.5384], ["O", 0.4401, 0.4851, 0.5873], ["Ga", 0.087, 0.1947, 0.811], ["O", 0.1909, 0.9647, 0.8895], ["Y", 0.6418, 0.1635, 0.881], ["O", 0.0118, 0.8757, 0.7349], ["Ga", 0.565, 0.7058, 0.9063], ["Y", 0.0821, 0.7776, 0.7966], ["Y", 0.2473, 0.5842, 0.5899], ["Y", 0.3808, 0.7659, 0.7407], ["Y", 0.2168, 0.0395, 0.5905], ["O", 0.0188, 0.7094, 0.6618], ["O", 0.7294, 0.6172, 0.5361], ["O", 0.8316, 0.9692, 0.6854], ["O", 0.4498, 0.475, 0.4738], ["Y", 0.0523, 0.8166, 0.5153], ["O", 0.9703, 0.0886, 0.7871], ["O", 0.4591, 0.1323, 0.7124], ["O", 0.7833, 0.7885, 0.4731], ["O", 0.0077, 0.5994, 0.7991], ["Y", 0.3798, 0.291, 0.8285], ["O", 0.888, 0.4906, 0.6155], ["Ga", 0.8162, 0.0473, 0.8084], ["O", 0.2452, 0.2179, 0.6267], ["O", 0.3606, 0.8583, 0.4447], ["Y", 0.9132, 0.5375, 0.5466], ["O", 0.5316, 0.7087, 0.7893], ["O", 0.3773, 0.6606, 0.5307], ["O", 0.7237, 0.1876, 0.4719], ["O", 0.5528, 0.3328, 0.8631], ["O", 0.8863, 0.3721, 0.984], ["O", 0.6408, 0.7081, 0.6207], ["O", 0.1982, 0.4102, 0.556], ["O", 0.3039, 0.4478, 0.9682], ["Y", 0.6186, 0.0053, 0.6976], ["O", 0.7873, 0.1062, 0.5496], ["Y", 0.0984, 0.495, 0.8519], ["Ga", 0.0876, 0.8551, 0.6792], ["O", 0.7433, 0.9744, 0.8549], ["Y", 0.8658, 0.0136, 0.6095], ["O", 0.3098, 0.1971, 0.8923], ["O", 0.5066, 0.5565, 0.8897], ["O", 0.7859, 0.4455, 0.7791], ["O", 0.1793, 0.7094, 0.4661], ["O", 0.136, 0.6207, 0.9827], ["Y", 0.3813, 0.9953, 0.9061], ["Ga", 0.3163, 0.4972, 0.7388], ["Ga", 0.1613, 0.138, 0.9121], ["O", 0.4885, 0.0598, 0.8533], ["O", 0.7842, 0.2766, 0.9026], ["O", 0.2367, 0.0657, 0.9608], ["O", 0.03, 0.2597, 0.6745], ["O", 0.1808, 0.6768, 0.8697], ["O", 0.2524, 0.864, 0.6906], ["O", 0.5076, 0.8483, 0.685], ["O", 0.2839, 0.434, 0.8668], ["Ga", 0.953, 0.47, 0.7681], ["O", 0.7934, 0.2167, 0.7222], ["O", 0.7921, 0.9439, 0.9557], ["Y", 0.2202, 0.5061, 0.4947], ["Y", 0.4099, 0.3892, 0.9182], ["Y", 0.9421, 0.1626, 0.5085], ["O", 0.7223, 0.1871, 0.8129], ["O", 0.0547, 0.3555, 0.795], ["O", 0.7214, 0.6905, 0.8839]]}, "structure_after_r2scan": {"lattice_angstrom": [[10.88, 0.0, 0.0], [0.0, 10.88, 0.0], [0.0, 0.0, 31.747]], "sites_fractional": [["Si", 0.0221, 0.0178, 0.4275], ["Si", 0.2143, 0.2409, 0.4278], ["Si", 0.9721, 0.469, 0.4307], ["Si", 0.26, 0.7644, 0.4259], ["Si", 0.4667, 0.9707, 0.4288], ["Si", 0.7686, 0.2562, 0.4293], ["Si", 0.5126, 0.5236, 0.4303], ["Si", 0.7235, 0.7288, 0.4315], ["Si", 0.1145, 0.3761, 0.3832], ["Si", 0.3657, 0.1254, 0.3896], ["Si", 0.1252, 0.8765, 0.3842], ["Si", 0.3731, 0.6239, 0.3852], ["Si", 0.6222, 0.3733, 0.3902], ["Si", 0.8723, 0.1184, 0.3852], ["Si", 0.6179, 0.8706, 0.3876], ["Si", 0.8676, 0.6198, 0.3897], ["Si", 0.9947, 0.2459, 0.3414], ["Si", 0.2505, 0.0022, 0.3422], ["Si", 0.995, 0.7458, 0.3446], ["Si", 0.2475, 0.4982, 0.3426], ["Si", 0.4971, 0.2481, 0.3455], ["Si", 0.7451, 0.9946, 0.3435], ["Si", 0.4984, 0.7485, 0.3422], ["Si", 0.7466, 0.4966, 0.344], ["Si", 0.125, 0.125, 0.2999], ["Si", 0.375, 0.375, 0.2999], ["Si", 0.125, 0.625, 0.2999], ["Si", 0.375, 0.875, 0.2999], ["Si", 0.625, 0.125, 0.2999], ["Si", 0.875, 0.375, 0.2999], ["Si", 0.625, 0.625, 0.2999], ["Si", 0.875, 0.875, 0.2999], ["Si", 0.0, 0.0, 0.257], ["Si", 0.25, 0.25, 0.257], ["Si", 0.0, 0.5, 0.257], ["Si", 0.25, 0.75, 0.257], ["Si", 0.5, 0.0, 0.257], ["Si", 0.75, 0.25, 0.257], ["Si", 0.5, 0.5, 0.257], ["Si", 0.75, 0.75, 0.257], ["Si", 0.125, 0.375, 0.2142], ["Si", 0.375, 0.125, 0.2142], ["Si", 0.125, 0.875, 0.2142], ["Si", 0.375, 0.625, 0.2142], ["Si", 0.625, 0.375, 0.2142], ["Si", 0.875, 0.125, 0.2142], ["Si", 0.625, 0.875, 0.2142], ["Si", 0.875, 0.625, 0.2142], ["Si", 0.0, 0.25, 0.1713], ["Si", 0.25, 0.0, 0.1713], ["Si", 0.0, 0.75, 0.1713], ["Si", 0.25, 0.5, 0.1713], ["Si", 0.5, 0.25, 0.1713], ["Si", 0.75, 0.0, 0.1713], ["Si", 0.5, 0.75, 0.1713], ["Si", 0.75, 0.5, 0.1713], ["Si", 0.125, 0.125, 0.1285], ["Si", 0.375, 0.375, 0.1285], ["Si", 0.125, 0.625, 0.1285], ["Si", 0.375, 0.875, 0.1285], ["Si", 0.625, 0.125, 0.1285], ["Si", 0.875, 0.375, 0.1285], ["Si", 0.625, 0.625, 0.1285], ["Si", 0.875, 0.875, 0.1285], ["Si", 0.0042, 0.9978, 0.0843], ["Si", 0.2516, 0.2508, 0.0855], ["Si", 0.9966, 0.5036, 0.0844], ["Si", 0.2497, 0.752, 0.086], ["Si", 0.504, 0.9998, 0.0879], ["Si", 0.7534, 0.246, 0.0845], ["Si", 0.502, 0.4998, 0.0836], ["Si", 0.7544, 0.7451, 0.0841], ["Si", 0.1273, 0.3785, 0.0437], ["Si", 0.3861, 0.1286, 0.0452], ["Si", 0.1298, 0.875, 0.0399], ["Si", 0.3781, 0.6356, 0.0427], ["Si", 0.6277, 0.37, 0.0404], ["Si", 0.885, 0.1224, 0.0404], ["Si", 0.6307, 0.8782, 0.0454], ["Si", 0.8783, 0.6286, 0.0356], ["Si", 0.9903, 0.2725, 0.9994], ["Si", 0.2778, 0.9932, 0.0037], ["Si", 0.0354, 0.7332, 0.9924], ["Si", 0.2345, 0.5241, 0.0042], ["Si", 0.5343, 0.2122, 0.998], ["Si", 0.7454, 0.0055, 1.0], ["Si", 0.4828, 0.7886, 0.0023], ["Si", 0.7719, 0.4714, 0.9977], ["Y", 0.7183, 0.4758, 0.8892], ["Ga", 0.2167, 0.2472, 0.6813], ["O", 0.8518, 0.2191, 0.6236], ["O", 0.5202, 0.3364, 0.6498], ["O", 0.3267, 0.342, 0.7119], ["O", 0.9795, 0.4877, 0.7108], ["Ga", 0.5949, 0.864, 0.6039], ["Y", 0.082, 0.3226, 0.6003], ["O", 0.0642, 0.1309, 0.5666], ["O", 0.7043, 0.5046, 0.9542], ["O", 0.7154, 0.5113, 0.6791], ["O", 0.4202, 0.8956, 0.602], ["O", 0.6163, 0.8759, 0.5442], ["O", 0.6166, 0.6271, 0.4488], ["Y", 0.5626, 0.9004, 0.819], ["O", 0.0114, 0.7893, 0.944], ["Ga", 0.7832, 0.2635, 0.5736], ["Y", 0.8386, 0.8473, 0.9003], ["O", 0.641, 0.1098, 0.9922], ["O", 0.2568, 0.1623, 0.7964], ["O", 0.0393, 0.2317, 0.9505], ["Ga", 0.1124, 0.5636, 0.6831], ["Y", 0.4033, 0.8814, 0.5246], ["O", 0.3763, 0.4732, 0.7927], ["O", 0.3835, 0.8952, 0.9821], ["O", 0.0742, 0.9757, 0.6411], ["O", 0.0514, 0.1986, 0.8705], ["O", 0.4705, 0.8187, 0.8766], ["O", 0.1712, 0.4752, 0.6388], ["O", 0.6763, 0.9942, 0.6261], ["O", 0.5883, 0.3582, 0.7469], ["O", 0.9401, 0.4601, 0.8892], ["O", 0.6247, 0.2904, 0.5582], ["O", 0.9936, 0.8449, 0.8563], ["Ga", 0.9463, 0.2987, 0.9055], ["O", 0.203, 0.107, 0.7148], ["Ga", 0.3365, 0.0778, 0.7496], ["O", 0.4204, 0.1069, 0.5558], ["O", 0.0987, 0.6352, 0.5476], ["O", 0.496, 0.2235, 0.9486], ["Y", 0.5468, 0.5673, 0.5287], ["O", 0.8969, 0.8414, 0.5602], ["Y", 0.4288, 0.2914, 0.5882], ["O", 0.0223, 0.5101, 0.4771], ["Y", 0.6543, 0.5747, 0.7482], ["O", 0.4273, 0.9505, 0.77], ["O", 0.9182, 0.3347, 0.545], ["Y", 0.5334, 0.5486, 0.6468], ["Ga", 0.4942, 0.2936, 0.7042], ["O", 0.9859, 0.9711, 0.4751], ["O", 0.7878, 0.7113, 0.7192], ["O", 0.4757, 0.5756, 0.7149], ["O", 0.2195, 0.6062, 0.7251], ["O", 0.7477, 0.9483, 0.764], ["Y", 0.8556, 0.3625, 0.6724], ["O", 0.2794, 0.7519, 0.7964], ["O", 0.8794, 0.3536, 0.4433], ["Ga", 0.3881, 0.8231, 0.6528], ["Ga", 0.1178, 0.8174, 0.8961], ["Ga", 0.7351, 0.2937, 0.7658], ["O", 0.512, 0.0078, 0.4756], ["O", 0.5596, 0.7422, 0.9626], ["Ga", 0.8546, 0.8571, 0.7293], ["O", 0.107, 0.1391, 0.4434], ["O", 0.3667, 0.6636, 0.6403], ["Y", 0.9913, 0.0987, 0.7132], ["Y", 0.3777, 0.6288, 0.8408], ["O", 0.245, 0.3197, 0.4688], ["Y", 0.8299, 0.6546, 0.6517], ["Ga", 0.7611, 0.7915, 0.5299], ["Y", 0.6129, 0.1069, 0.5236], ["O", 0.2137, 0.9078, 0.5411], ["O", 0.4605, 0.4916, 0.5835], ["Ga", 0.0924, 0.197, 0.8123], ["O", 0.1965, 0.9664, 0.893], ["Y", 0.654, 0.1652, 0.8768], ["O", 0.0264, 0.8755, 0.735], ["Ga", 0.5662, 0.7086, 0.9079], ["Y", 0.0919, 0.7847, 0.7989], ["Y", 0.265, 0.5882, 0.5884], ["Y", 0.3922, 0.7638, 0.7415], ["Y", 0.228, 0.0393, 0.5924], ["O", 0.0344, 0.7067, 0.6621], ["O", 0.744, 0.6216, 0.537], ["O", 0.8485, 0.9681, 0.6839], ["O", 0.4467, 0.484, 0.4746], ["Y", 0.0667, 0.8113, 0.5147], ["O", 0.9813, 0.0887, 0.7865], ["O", 0.4785, 0.1297, 0.7158], ["O", 0.7875, 0.7913, 0.4724], ["O", 0.0167, 0.6059, 0.8003], ["Y", 0.3826, 0.2933, 0.829], ["O", 0.9065, 0.4909, 0.6151], ["Ga", 0.8244, 0.0474, 0.8054], ["O", 0.2628, 0.2188, 0.6255], ["O", 0.3641, 0.8634, 0.4456], ["Y", 0.9233, 0.535, 0.5453], ["O", 0.5431, 0.7096, 0.7896], ["O", 0.3875, 0.6818, 0.5328], ["O", 0.7384, 0.1878, 0.4735], ["O", 0.556, 0.3338, 0.8645], ["O", 0.885, 0.3738, 0.9863], ["O", 0.6522, 0.7111, 0.6204], ["O", 0.2257, 0.4075, 0.5563], ["O", 0.3003, 0.4517, 0.967], ["Y", 0.6375, 0.0073, 0.6949], ["O", 0.8058, 0.1005, 0.5495], ["Y", 0.1002, 0.5037, 0.8546], ["Ga", 0.1035, 0.8513, 0.6798], ["O", 0.7507, 0.9769, 0.8527], ["Y", 0.885, 0.0121, 0.6087], ["O", 0.3071, 0.2017, 0.8923], ["O", 0.5089, 0.5579, 0.8919], ["O", 0.801, 0.4487, 0.7781], ["O", 0.1904, 0.7076, 0.4666], ["O", 0.1354, 0.6233, 0.984], ["Y", 0.3877, 0.0065, 0.9081], ["Ga", 0.3373, 0.4937, 0.7383], ["Ga", 0.1611, 0.138, 0.9137], ["O", 0.4943, 0.064, 0.8547], ["O", 0.7843, 0.2797, 0.9054], ["O", 0.2382, 0.0738, 0.9632], ["O", 0.0483, 0.2603, 0.6725], ["O", 0.1876, 0.6819, 0.8721], ["O", 0.2674, 0.86, 0.6911], ["O", 0.5211, 0.852, 0.6879], ["O", 0.2877, 0.4393, 0.866], ["Ga", 0.9687, 0.4743, 0.7686], ["O", 0.8166, 0.2178, 0.7214], ["O", 0.7841, 0.9547, 0.9542], ["Y", 0.2274, 0.5031, 0.4934], ["Y", 0.4102, 0.3869, 0.9191], ["Y", 0.957, 0.1603, 0.5082], ["O", 0.7333, 0.1901, 0.8106], ["O", 0.0638, 0.36, 0.7987], ["O", 0.7239, 0.6939, 0.8862]]}, "definitions": "The barrier for holes is the channel's valence edge less the insulator's, and that for electrons is the insulator's conduction edge less the channel's. By our own rule, the glass's valence edge passes over one filled level for every 20 anions, which in oxides usually puts it 0.2 to 0.7 eV under the highest, and with nitrogen can put it further. Its conduction edge passes over up to as many empty levels that are spread over fewer than ten atoms.", "run_times": ["r²SCAN and HSE06 on the channel's crystal in our DFT code (8 atoms): 26 s on 16 vCPUs (Intel Xeon).", "melt, quench and vibrations of the glass with PET-MAD, 6 runs (105 atoms): 2,072 to 2,583 s each on 4 vCPUs (AMD EPYC).", "r²SCAN relaxation of the glass in our DFT code, 6 runs (105 atoms): 153 to 570 s each on 16 vCPUs (AMD EPYC, Intel Xeon).", "levels of the glass in our DFT code, once with HSE06 and twice with dielectric-dependent PBE0, 6 runs (105 atoms): 259 to 563 s each on 16 vCPUs (AMD EPYC, Intel Xeon).", "melt and quench of the insulator on the channel with PET-MAD, 10 runs (224 atoms): 663 to 2,727 s each on 16 vCPUs (AMD EPYC, Intel Xeon).", "r²SCAN relaxation of the stack in our DFT code, 10 runs (224 atoms): 128 to 267 s each on 16 vCPUs (AMD EPYC, Intel Xeon)."]}